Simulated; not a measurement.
{"film": "amorphous In–Zn oxide (In:Zn = 2:1)", "defect": "an oxygen vacancy", "method": "Plane-wave PAW DFT in VASP 6.6.1, with the potentials In_d, Ga_d_GW, Zn, O and H, at 450 eV, in a periodic amorphous cell of about 72 metal atoms, made self-consistent at the one k-point (¼, ¼, ¼). Each run begins with a rough one in PBEsol, which in a charged cell gives a BRMIX warning, as it starts from neutral atoms. Every run is a single point at a structure that r²SCAN relaxed in our DFT code, in a cell that a learned potential had quenched. A defect's structure is a minimum from a search about one site. It needn't be the lowest there, nor its charge the stable one. The cell has one defect for about 100 O, and a uniform background cancels any charge. Its O are matched to the perfect film's by the least movement, which also names any vacant site, and a distance from the defect is from the nearest of that site and its H. r²SCAN and LAK are meta-GGAs, and HSE06 is a screened hybrid. A shift is a core electron's binding energy, as XPS sees it, less its element's mean in the perfect cell. An initial-state shift has no hole, and is that of the depth of r²SCAN's 1s level, for the metals too. A shift with the hole comes from the cost in total energy of taking an electron from one atom's O 1s, In 3d, Ga 2p or Zn 2p shell and out of the cell, while the valence electrons relax, without spin, and the atoms and the other core electrons are held. That cost less the 1s level's depth is set against its mean over eight O, or two atoms of that metal, drawn at random from the perfect cell, and the difference is added to the initial-state shift. A defect's cell is aligned with the perfect one on the levels of the half of the atoms that lie furthest from the defect. The atoms described are any hydroxyl's O, the nearest metal to any H on metal and, where electrons are trapped, the nearby metal or pair of metals whose spheres gain most s electrons in r²SCAN. Beside an H, those must also match the metals that hold the electrons in our DFT code. If that leaves no O or no metal, the most changed one is added, which is that within 4 Å whose 1s level the defect moves most, up or down. In, Ga and Zn count as bonded to O within 2.65, 2.35 and 2.5 Å, and to H within 2.45, 2.2 and 2.25, and H to O within 1.3.", "film's_making": "The film is modelled by 8 cubic, periodic and stoichiometric cells of 168 atoms, with no surface and no hydrogen of their own. A learned potential cooled each from a melt, at 30 K/ps from 1,900 to 700 K, at no pressure. Most compositions were cooled more slowly, but those like this one then tend to crystallise. r²SCAN relaxed the cells to zero pressure, though a cube keeps a shear stress of about 1 GPa, and aged them: it put a vacancy (neutral, and +2) or a proton at each O, or a hydride beside each metal atom, relaxed, undid that and relaxed again, and kept any form that was over 0.04 eV lower with no O–O or metal–metal bond. A wider search can still find lower ones. A sputtered or ALD film isn't made so, and its structure may differ.", "known_errors": "An initial-state shift can have the wrong sign beside a defect: in our first 450 or so defects, r²SCAN's hole added 0.4 to 1.0 eV at a hydroxyl, and took 0.3 to 1.0 eV from a metal with trapped electrons, 0.2 ± 0.1 from a hydride's metal and 0.1 ± 0.2 from an O beside a vacancy. Beside a charged defect that was alone, with no free carriers, the shifts would be roughly 0.2 eV higher for each positive charge and lower for each negative one, which can be 100% of them, and that isn't added. The few drawn atoms leave the zero of the shifts with a hole unsure by about 0.04 eV, or 8% of a shift of 0.5 eV. In five defects' cells, a cutoff of 600 eV or four k-points moved r²SCAN's shifts by at most 0.01 eV, or 2% of their mean size. Between gases, such shifts were within about 5% of those of PySCF with all electrons, though each metal had only two or three gases. No larger cell was tried, and no second code has repeated a film.", "lab_check": "Against hydroxyls' measured O 1s shifts in eight crystalline hydroxides and oxyhydroxides, r²SCAN's were 14% (0.16 eV) off on average, mostly too small, which passes our bar of 25%. LAK's and HSE06's were 12% off. In amorphous InGaZnO₄, ZnGa₂O₄ and ZnAl₂O₄, seven separations of O 1s from a metal's line, less the same in that metal's own oxide, were 92% (0.23 eV) off in r²SCAN, which misses that bar, though the sources themselves scatter by 0.1 to 0.3 eV. The shifts of metal–metal bonds in GaSe and InSe had the right sign and were 33% too small, but are too few for a test. No shift at a vacancy or a hydride was checked.", "series": "XPS shifts: oxygen vacancies in amorphous In–Zn oxide (In:Zn = 2:1)", "cell": {"name": "cell 1, site 95", "atoms_with_no_defect": "In48 Zn24 O96", "side_Å": 13.05, "film's_density_g/cm³": 6.48}, "charge": "0", "metals_about_the_vacant_site_in_the_perfect_film": "In3", "atoms_within_4_Å_of_the_defect_or_described_below,_by_their_numbers_in_this_cell,_xyz_in_Å": "the vacant site: 0.00 0.00 0.00; In 25: -1.35 1.04 -0.14; In 41: 1.79 -0.03 0.10; O 77: 1.41 -2.26 0.10; In 18: -0.64 -2.76 -0.16; O 145: 1.72 0.52 2.24; O 106: -1.61 0.01 2.42; O 73: -0.33 -2.04 -2.11; O 163: -1.68 0.99 -2.27; O 99: 2.52 -0.37 -1.96; In 3: 0.13 -0.84 3.17; O 79: -2.56 -2.14 -0.13; O 91: -0.59 -2.72 2.02; O 97: -3.43 0.57 0.43; O 147: -1.59 3.19 -0.29; In 2: 1.90 -2.49 -2.00; In 24: -3.17 -1.28 1.65; In 6: -1.48 -0.91 -3.39; O 146: 1.48 3.54 0.50; O 131: 3.60 1.48 -0.19; In 31: 1.47 2.66 2.55; O 152: 3.83 -0.97 0.54", "about_this_form": ["In r²SCAN this form's highest filled level lies 0.3 to 0.7 eV under the conduction edge. "], "atoms": [{"line": "O 1s of atom 97", "is": "the most changed O within 4 Å", "neighbours_(and_how_many_O_each_metal_has)": "In at 2.17 Å (6 O), In at 2.20 Å (3 O), In at 2.23 Å (6 O), In at 2.34 Å (6 O)", "from_the_defect_Å": 3.5, "in_the_perfect_film": "In at 2.09 Å (4 O), In at 2.17 Å (6 O), In at 2.24 Å (6 O), In at 2.31 Å (6 O)", "moved_from_there_Å": 0.15, "initial-state_shift_in_r²SCAN_eV": -0.14, "of_which_the_change_from_the_perfect_film_eV": -0.27, "shift_with_the_hole_eV": {"r²SCAN": -0.33, "LAK": -0.33, "HSE06": -0.34}}, {"line": "In 3d of atom 25", "is": "a metal with a share of the trapped electrons", "neighbours": "O at 2.16, 2.17 and 2.20 Å; nearest metal In at 3.33 Å", "from_the_defect_Å": 1.71, "in_the_perfect_film": "O at 2.05, 2.06, 2.09 and 2.12 Å; nearest metal In at 3.38 Å", "moved_from_there_Å": 0.35, "s_electrons_gained_in_r²SCAN": 0.1, "initial-state_shift_in_r²SCAN_eV": 0.53, "of_which_the_change_from_the_perfect_film_eV": 0.28, "shift_with_the_hole_eV": {"r²SCAN": -0.24, "LAK": -0.25, "HSE06": -0.24}}, {"line": "In 3d of atom 41", "is": "a metal with a share of the trapped electrons", "neighbours": "O at 2.21, 2.21, 2.26, 2.30 and 2.37 Å; nearest metal In at 3.22 Å", "from_the_defect_Å": 1.79, "in_the_perfect_film": "O at 2.11, 2.17, 2.19, 2.21, 2.23 and 2.27 Å; nearest metal In at 3.11 Å", "moved_from_there_Å": 0.32, "s_electrons_gained_in_r²SCAN": 0.08, "initial-state_shift_in_r²SCAN_eV": 0.72, "of_which_the_change_from_the_perfect_film_eV": 0.33, "shift_with_the_hole_eV": {"r²SCAN": 0.02, "LAK": 0.02, "HSE06": 0.02}}], "other_atoms_within_4_Å": {"columns": "the atom (and its neighbours), its distance from the defect in Å, its initial-state shift in r²SCAN, and the change in that from the perfect film, in eV", "rows": ["O 77 (In4) 2.67 0.57 -0.12", "In 18 (5 O) 2.84 0.05 0.18", "O 145 (In4) 2.88 0.64 -0.10", "O 106 (In3) 2.91 -0.05 0.11", "O 73 (In3) 2.96 -0.46 -0.07", "O 163 (In3Zn) 2.99 0.04 0.08", "O 99 (In4) 3.21 0.32 0.04", "In 3 (6 O) 3.28 0.01 -0.10", "O 79 (In3) 3.34 -0.32 0.10", "O 91 (In4) 3.44 0.00 -0.05", "O 147 (In3Zn) 3.57 0.26 0.01", "In 2 (6 O, was 5 O) 3.71 -0.03 -0.24", "In 24 (6 O) 3.80 -0.17 0.01", "In 6 (6 O) 3.81 -0.02 0.29", "O 146 (In2Zn) 3.87 0.18 0.03", "O 131 (In4) 3.89 0.33 -0.15", "In 31 (5 O) 3.97 0.02 0.01", "O 152 (In3Zn, was In4Zn) 3.99 -0.04 -0.21"]}, "initial-state_shifts_in_r²SCAN_of_the_cell's_95_O": {"mean_change_from_the_perfect_film_of_the_13_within_4_Å_eV": -0.05, "greatest_eV": {"here": 0.77, "at_the_same_sites_in_the_perfect_film": 0.78}, "number_over_+0.8_eV": {"here": 0, "at_the_same_sites_in_the_perfect_film": 0}}, "mean_seconds_for_one_hole_on_16_vCPUs,_with_the_last_two_starting_from_r²SCAN's_orbitals": {"the start in PBEsol": 214, "r²SCAN": 418, "LAK": 433, "HSE06": 1936}, "run_times": ["r²SCAN ground state, with core levels and field gradients, in VASP, 2 runs (167 to 168 atoms): 677 to 691 s each on 16 vCPUs (AMD EPYC, Intel Xeon).", "single points with a core hole in r²SCAN, then LAK, then HSE06, in VASP, 3 runs (167 atoms): 2,647 to 3,501 s each on 16 vCPUs (AMD EPYC, Intel Xeon).", "LAK ground state, with core levels and field gradients, in VASP (167 atoms): 467 s on 16 vCPUs (AMD EPYC).", "HSE06 ground state, with core levels and field gradients, in VASP (167 atoms): 3,977 s on 16 vCPUs (Intel Xeon)."]}